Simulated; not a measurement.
{"formula": "AuSn4", "space_group": "Ccce", "property": "thermal expansion", "method": {"name": "the quasi-harmonic approximation to first order (Grüneisen's relation), by finite displacements in r²SCAN", "program": "The DFT code for the forces and stresses, with our own scripts for the phonons and their sums", "known_error": "In our test of r²SCAN on 24 metals, mostly elements, the mean coefficient near 300 K was typically 10% from the measured one, and nine in ten were within 27%, while along an axis r²SCAN and PBEsol differed by up to 7 × 10⁻⁶/K in seven metals, and by 17 in a layered one."}, "notes": ["The phonons are frozen waves at 2 special wavevectors, in supercells of up to 40 atoms, with the crystal pulled and pushed by up to 0.8%.", "The modes and the stiffness are kept as at 0 K, so above 300 K a real crystal's coefficient usually rises further than these do.", "The full quasi-harmonic approximation, which lets the crystal soften as it swells, is no surer than the first order. Here the full approximation takes each frequency as a straight line in the strain. In our test on seven cubic crystals, a fifth to a third of its rise over the first-order value came from that simplification.", "In our test, a finer set of wavevectors typically moved the Grüneisen parameter of a group of modes by under 0.1, but by up to 0.4, and its mean frequency by up to 6%.", "The listed modes are at the volume of 0 K, and their Grüneisen parameters are for pressure from all sides. A single mode's is less sure than a group's, above all at a low frequency.", "In a metal the axes are much less sure than their mean.", "Left out are defects, melting and other changes of phase, and any anharmonicity beyond the modes' shift with strain.", "A mean coefficient is over the directions, and at one temperature unless a range is named. The bulk moduli are Reuss's bound. Those at 0 and 300 K are the static lattice's at those temperatures' volumes, so they have only the softening that comes from swelling. The modes are grouped by frequency, and their Grüneisen parameters are weighted by heat capacity. Those, the thermal pressures and any compliances are at the volume of 0 K with zero-point motion, and the mean coefficient is the thermal pressure over three times the modulus there.", "Wavevectors q are in the reciprocal axes of the conventional cell.", "The values leave out spin–orbit coupling.", "The remaining notes are on the crystal's structure and ground state.", "r²SCAN puts grey tin, the reference for Sn, about 0.1 eV per atom too far below white tin, the metal (against the real difference in Mehl et al., arXiv:2010.07168). So a metal's formation energy can be about 0.1 eV too high for each Sn atom, as our fit to measured intermetallics also finds, with a wide scatter. That changes its energy above the hull only where elemental Sn is a competing phase."], "caution": "Some of these results are doubtful; see the notes after them.", "values": {"mean_linear_expansion_at_300_K_1e-6_per_K": 19.9, "expansion_by_axis_at_300_K_1e-6_per_K": {"a": 27, "b": 11.4, "c": 21}, "thermal_pressure_by_axis_at_300_K_MPa_per_K": {"a": 3.9, "b": 3.2, "c": 3.7}, "compliances_at_0_K_per_TPa": {"S11": 15.9, "S22": 19.8, "S33": 14.3, "S12": -7.41, "S13": -3.22, "S23": -5.99}, "mean_linear_expansion_by_temperature_1e-6_per_K": {"100 K": 17.5, "200 K": 19.5, "300 K": 19.9, "400 K": 20, "500 K": 20, "700 K": null, "1000 K": null, "1300 K": null}, "mean_linear_expansion_from_300_to_1000_K_1e-6_per_K": null, "fully_quasi_harmonic_expansion_at_300_K_1e-6_per_K": 24, "electrons_part_of_expansion_1e-6_per_K": 0.2, "mean_gruneisen_parameter_at_300_K": 2.21, "mean_frequency_by_third_of_the_modes_cm-1": {"lowest": 44, "middle": 84, "highest": 118}, "gruneisen_parameter_by_third_of_the_modes": {"lowest": 1.9, "middle": 2.3, "highest": 2.5}, "part_of_mean_expansion_by_third_of_the_modes_1e-6_per_K": {"lowest": 5.7, "middle": 6.8, "highest": 7.2}, "thermal_pressure_at_300_K_MPa_per_K": 3.6, "zero_point_swelling_percent_of_volume": 0.37, "volume_at_300_K_Å3_per_atom": 25.96, "density_at_300_K_g_per_cm3": 8.6, "static_bulk_modulus_GPa": 61, "bulk_modulus_at_0_K_GPa": 60, "bulk_modulus_at_300_K_GPa": 55, "heat_capacity_at_constant_pressure_at_300_K_J_per_K_mol_atoms": 25.8, "specific_heat_at_300_K_J_per_g_K": 0.192, "electrons_part_of_heat_capacity_J_per_K_mol_atoms": 0.3, "calculated_wavevectors": [{"at": "q = (1/2, 0, 0)", "percent_of_zone": 50.0, "modes_as_cm-1_and_gruneisen_parameter": [[30, 1.4], [35, 1.7], [38, 2.4], [39, 1.4], [39, 1.0], [39, 2.4], [44, 1.5], [52, 3.2], [54, 2.1], [57, 1.3], [62, 2.2], [71, 2.0], [73, 1.8], [77, 2.5], [81, 2.1], [92, 2.4], [92, 2.4], [94, 2.3], [98, 2.4], [105, 2.0], [109, 2.5], [110, 2.7], [111, 2.0], [111, 1.9], [114, 2.8], [115, 2.5], [120, 2.7], [127, 2.8], [127, 2.5], [129, 2.6]]}, {"at": "q = (1/2, 0, 1/2)", "percent_of_zone": 50.0, "modes_as_cm-1_and_gruneisen_parameter": [[37, 1.4], [37, 1.4], [39, 1.8], [39, 1.8], [41, 1.8], [41, 1.8], [49, 1.8], [49, 1.8], [56, 2.5], [56, 2.5], [57, 2.3], [57, 2.3], [76, 2.5], [76, 2.5], [78, 2.4], [78, 2.4], [97, 3.1], [97, 3.1], [104, 2.1], [104, 2.1], [109, 2.3], [109, 2.3], [116, 2.3], [116, 2.3], [118, 2.4], [118, 2.4], [126, 2.5], [126, 2.5], [128, 2.4], [128, 2.4]]}]}, "measured": ["The measured linear thermal expansion is 19.7 × 10⁻⁶/K, at 298 K, by x-ray diffraction, on a single crystal, for the crystal whose published structure has space group Aea2 (Kubiak and Wołcyrz, 1984).", "Measured on AuSn4 (η, PtSn4 type, Aea2): density 9.2 g/cm³.", "Measured: linear thermal expansion coefficient 22.92 10⁻⁶/K (along c, 298 K, Bond X-ray diffractometry).", "Measured on Sn4Au (Aea2): volume 24.84 Å³/atom (diffraction)."], "structure": {"origin_choice": 2, "cell": {"a": 6.577, "b": 11.853, "c": 6.538}, "sites": [["Au", "4a", 0, 0.25, 0.25], ["Sn", "16i", 0.1647, 0.1194, 0.5852]], "relaxed_in": "r²SCAN", "starting_structure": "a measured one from the Crystallography Open Database"}, "ground_state": {"method": "r²SCAN", "program": "dft", "energy_above_hull_meV_per_atom": 85, "magnetic_order": "none"}, "notes_on_the_results": {"notes": ["The wavevectors were chosen by the learned potentials PET-OMAD and PET-MAD, which give 9.1 and 15.0 × 10⁻⁶/K for the mean coefficient, on structures that the potentials relaxed and DFT didn't. To judge by them, this set may miss the mean coefficient by 0.2 × 10⁻⁶/K, and an axis by 2.0.", "By 700 K its length along an axis has changed by over 1.7%, beyond which this first-order theory isn't trusted. At face value, and if the crystal stays solid, its mean coefficients in 10⁻⁶/K are 20.4 at 700 K, 20.6 at 1000 K, 20.8 at 1300 K and an average of 20.3 from 300 to 1000 K, none of which is counted as a result.", "No mode at these wavevectors has a negative Grüneisen parameter.", "In DFT the crystal has no imaginary mode at the wavevectors that were calculated for these numbers, near the volume that zero-point motion gives it. The electrons are smeared by 0.25 eV, which can hide an instability that comes from states near the Fermi level. The crystal is stable throughout the zone in the learned potentials PET-OMAD, PET-MAD and PET-OMat, on structures that the potentials relaxed and DFT didn't.", "A separate calculation of its harmonic spectrum, by frozen waves, found no imaginary mode at its own wavevectors.", "The remaining notes are on the crystal's structure and ground state.", "The crystal's relaxation began in space group Aea2 with 10 atoms in the primitive cell, and ended within 0.03 Å of the higher symmetry of space group Ccce."]}, "run_times": {"this_property": ["The learned potential PET-OMAD, relaxation, and quasi-harmonic phonons in supercells (10-atom unit cell): 69 s on 4 vCPUs (AMD EPYC).", "The learned potential PET-MAD, relaxation, and quasi-harmonic phonons in supercells (10-atom unit cell): 75 s on 4 vCPUs (AMD EPYC).", "The learned potential PET-OMat, relaxation, and quasi-harmonic phonons in supercells (10-atom unit cell): 72 s on 4 vCPUs (AMD EPYC).", "r²SCAN single point, 22 runs (10 atoms, 240 k-points): 22 to 44 s each on 4 vCPUs (AMD EPYC), summing to 11 min.", "r²SCAN single point, 54 runs (40 atoms, 36 k-points): 57 s to 1.8 min each on 16 vCPUs (AMD EPYC), summing to 71 min.", "Together these used 20 vCPU-hours."]}}